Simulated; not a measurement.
{"formula": "Zr2RuPdBi2", "space_group": "I-42d", "property": "lattice thermal conductivity", "of": {"temperature_K": 600}, "method": {"name": "the phonons' Boltzmann equation with three-phonon, four-phonon and isotope scattering, and wave-like tunnelling between branches, on forces from r²SCAN", "program": "The DFT code, phono3py 4.13 and FourPhonon 1.3, with our own scripts for the force constants", "known_error": "In our test of r²SCAN near 300 K on 44 crystals that are bonded in three dimensions, it lay typically 13% above single crystals' measured values and 50% above polycrystals', and one in ten was off by a factor of 2."}, "notes": ["The crystal is taken as perfectly ordered, and any mixing of its elements on one kind of site, as in a solid solution, would usually lower the conductivity, and greatly if their masses differ widely.", "The conductivity is a mean over directions, for the perfect lattice as it is at 0 K, whether or not that survives to this temperature.", "The force constants were fitted to the forces in 118 randomly displaced supercells, with Born charges found by perturbation theory with r²SCAN.", "The strongest bonds set the cubic forces' share, which says little of a loosely held atom.", "The carriers' medians are weighted by the heat that each mode carries, and that of the free path needn't be the product of the other two. These medians follow whichever modes still carry the heat, so more scattering can raise them.", "Branches are counted from the lowest at each wavevector.", "The phonons' mesh has 810 wavevectors, and a listed mode's share of the heat is that of all its equivalent wavevectors together. The modes nearest Γ also stand for the longer waves that the mesh misses, so their shares, and those of the lowest frequencies, depend on the mesh.", "Tunnelling between branches is in the conductivity, and is left out of the shares of the heat and of the medians.", "Wavevectors q are in the reciprocal axes of the conventional cell.", "The vibrations are calculated without spin–orbit coupling, which can shift them with such heavy atoms."], "caution": "The crystal's structure or ground state is in some doubt; see the notes after the results.", "values": {"conductivity_W_per_m_K": 4.1, "conductivity_by_axis_W_per_m_K": {"a": 4.1, "b": 4.1, "c": 4.1}, "isotopically_pure_conductivity_W_per_m_K": 4.1, "conductivity_in_100_nm_grains_W_per_m_K": 2.8, "frequency_below_which_heat_is_carried_in_100_nm_grains_cm-1": {"50%": 56, "90%": 98}, "percent_of_heat_by_the_lowest_three_branches_in_100_nm_grains": 73, "lattice_thermal_diffusivity_mm2_per_s": 2.2, "isochoric_heat_capacity_MJ_per_m3_K": 1.84, "heat_carriers": {"median_free_path_nm": 35, "median_speed_km_per_s": 2.2, "median_lifetime_ps": 14, "percent_of_heat_capacity_that_carries_half_the_heat": 1.2}, "frequency_below_which_heat_is_carried_cm-1": {"50%": 50, "90%": 90}, "percent_of_heat_by_frequency_cm-1": {"0 to 20": 11, "20 to 40": 26, "40 to 60": 31, "60 to 80": 19, "80 to 100": 7, "100 to 120": 2, "over 120": 4}, "percent_of_heat_by_branch": {"1": 24, "2": 27, "3": 30, "4": 4, "5": 2, "6": 1, "7 to 36": 12}, "modes_that_carry_the_most_heat": [{"branch": 3, "at": "q = (1/9, 0, 1/5)", "equivalent_wavevectors": 8, "frequency_cm-1": 34, "speed_km_per_s": 4.2, "lifetime_ps": 35, "percent_of_heat": 4.0}, {"branch": 3, "at": "q = (1/9, 0, 0)", "equivalent_wavevectors": 4, "frequency_cm-1": 25, "speed_km_per_s": 4.4, "lifetime_ps": 47, "percent_of_heat": 3.4}, {"branch": 3, "at": "q = (1/9, 1/9, 1/5)", "equivalent_wavevectors": 8, "frequency_cm-1": 42, "speed_km_per_s": 4.2, "lifetime_ps": 27, "percent_of_heat": 2.6}, {"branch": 3, "at": "q = (2/9, 1/9, 1/5)", "equivalent_wavevectors": 16, "frequency_cm-1": 59, "speed_km_per_s": 3.9, "lifetime_ps": 15, "percent_of_heat": 2.1}, {"branch": 2, "at": "q = (1/9, 0, 0)", "equivalent_wavevectors": 4, "frequency_cm-1": 13, "speed_km_per_s": 2.2, "lifetime_ps": 100, "percent_of_heat": 2.0}, {"branch": 1, "at": "q = (1/9, 0, 1/5)", "equivalent_wavevectors": 8, "frequency_cm-1": 17, "speed_km_per_s": 2.3, "lifetime_ps": 59, "percent_of_heat": 1.9}, {"branch": 1, "at": "q = (1/9, 0, 0)", "equivalent_wavevectors": 4, "frequency_cm-1": 12, "speed_km_per_s": 2.2, "lifetime_ps": 100, "percent_of_heat": 1.9}, {"branch": 3, "at": "q = (1/9, 0, 2/5)", "equivalent_wavevectors": 8, "frequency_cm-1": 51, "speed_km_per_s": 4.1, "lifetime_ps": 23, "percent_of_heat": 1.9}], "heat_capacity_weighted_anharmonic_linewidth_percent_of_frequency": 1.3, "cubic_forces_at_classical_thermal_displacements_percent_of_harmonic": 20, "four_phonon_percent_of_heat_carrying_phonons_scattering": 6, "tunnelling_percent_of_conductivity": 6}, "structure": {"cell": {"a": 6.45, "c": 12.856}, "sites": [["Zr", "8d", 0.2405, 0.25, 0.125], ["Ru", "4a", 0, 0, 0], ["Pd", "4b", 0, 0, 0.5], ["Bi", "8d", 0.7521, 0.25, 0.125]], "relaxed_in": "r²SCAN", "starting_structure": "a calculated one from the Open Quantum Materials Database"}, "ground_state": {"method": "r²SCAN", "program": "dft", "energy_above_hull_meV_per_atom": 0, "magnetic_order": "none"}, "notes_on_the_results": {"notes": ["The conductivity would be 6% higher without four-phonon scattering, and 1% lower in the relaxation-time approximation.", "Our own correction for the longest sound waves, which phono3py's mesh samples poorly, gives 10% of the conductivity.", "The grains' walls are taken to scatter every phonon. The conductivity in grains includes 0.24 W/(m K) of tunnelling, which was calculated again with the walls' scattering added to the modes' widths.", "Tunnelling isn't calculated again for the mean values without four-phonon scattering and with one isotope of each element, but is held at 0.24 W/(m K).", "By the fitted force constants, the lowest optical mode at Γ is 79 cm⁻¹, moving the atoms mostly perpendicular to c, with 72% of its kinetic energy on Bi and 11% on Zr; and the lowest mode of the waves that double the cell, at the zone-boundary point q = (0, 0, 1), is 52 cm⁻¹, moving the atoms mostly perpendicular to c, with 59% of its kinetic energy on Bi, 18% on Zr, 13% on Ru and 11% on Pd. A mode can be low because its atoms are heavy, so these shares needn't show which atom is held most loosely.", "A separate calculation of its harmonic spectrum, by frozen waves, found no imaginary mode at its own wavevectors.", "The remaining notes are on the crystal's structure and ground state.", "Spin–orbit coupling narrows the gap in r²SCAN little, if at all. In our tests on such compounds of Pb, Bi or Po, that gap was typically 20 to 30% narrower than HSE06's, which may itself be too wide."]}, "run_times": {"this_property": ["Drawing of randomly displaced supercells: 2 s on 4 vCPUs (AMD EPYC).", "r²SCAN single point, 112 runs: from 13 s (36 atoms, 12 k-points) to 79 s (60 atoms, 16 k-points) on 16 vCPUs (AMD EPYC), summing to 47 min.", "r²SCAN single point, 10 runs (36 atoms, 9 k-points): 42 to 64 s each on 4 vCPUs (Intel Xeon), summing to 9.3 min.", "r²SCAN DFPT permittivity and Born charges with their ground state (12 atoms, 5×5×5 k-mesh, further k-points of its own for the field's response): 67 s on 16 vCPUs (AMD EPYC).", "phono3py and FourPhonon, phonon Boltzmann transport with three-phonon scattering and randomly sampled four-phonon processes, after a fit of force constants to given forces (12 atoms, 810 three-phonon q-points): 4.0 min on 16 vCPUs (AMD EPYC).", "Together these used 14 vCPU-hours."]}}